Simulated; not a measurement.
{"formula": "Mn2ZrO6", "space_group": "C2/m", "property": "magnetic ground state among collinear orders", "method": {"name": "r²SCAN+U (U = 1.7 eV on Mn)", "program": "dft", "known_error": "On oxides and halides with a U in our tests, it told rightly whether a magnet has a net moment or is an antiferromagnet in 158 of 184, missed measured ordered moments by 0.3 μB on average, and gave an order to 10 of 11 that really have none. Its competing phases and elements may have used any of our builds. Put on one zero, their energies agreed within 0.13 meV per atom in nine of ten, but about one magnetic run in fifty ended in another state."}, "notes": ["The moments are spins alone, and a site's is that within a sphere whose radius is about 0.4 of its atom's shortest bond.", "In our tests on oxides, the gap in r²SCAN with a U missed measured ones by 0.5 eV on average, and was about as often too wide as too narrow."], "caution": "Some of these results are doubtful; see the notes after them.", "structure": {"cell": {"a": 9.414, "b": 3.642, "c": 6.558, "beta": 119.42}, "sites": [["Mn", "4i", 0.174, 0, 0.5959], ["Zr", "2a", 0, 0, 0], ["O", "4i", 0.025, 0, 0.7009], ["O", "4i", 0.2844, 0, 0.4086], ["O", "4i", 0.3534, 0, 0.8885]], "relaxed_in": "r²SCAN+U (U = 1.7 eV on Mn)", "starting_structure": "a calculated one from the Alexandria database"}, "values": {"magnetic_order": "antiferromagnetic", "kind_of_order_is_decided_in_this_method": true, "net_moment_μB_per_formula_unit": 0.0, "site_moments_μB": {"Mn": [2.54, -2.54]}, "list_of_orders": [{"order": "the ground state's order (spins opposed in all of the Mn–Mn pairs at 2.87 Å, none at 2.95 Å, none at 3.64 Å and all at 5.11 Å)", "energy_meV_per_magnetic_atom": -7.1}, {"order": "spins opposed in all of the Mn–Mn pairs at 2.87 Å, none at 2.95 Å, none at 3.64 Å and none at 5.11 Å", "energy_meV_per_magnetic_atom": -5.7}, {"order": "parallel spins", "energy_meV_per_magnetic_atom": 0}, {"order": "spins opposed in none of the Mn–Mn pairs at 2.87 Å, none at 2.95 Å, none at 3.64 Å and all at 5.11 Å", "energy_meV_per_magnetic_atom": 0.1}, {"order": "spins opposed in all of the Mn–Mn pairs at 2.87 Å, half at 2.95 Å, all at 3.64 Å and half at 5.11 Å", "energy_meV_per_magnetic_atom": 25}]}, "ground_state": {"method": "r²SCAN+U", "program": "dft", "energy_above_hull_meV_per_atom": 76}, "notes_on_the_results": {"notes": ["By their coarse meshes of k-points, the list's energies can be several meV off.", "Spins are opposed in all of the Mn–Mn pairs at 2.87 Å and in none at 2.95 Å. The pairs that O bridges at over 140° are Mn–O–Mn at 3.64 Å (155°), all parallel.", "This is the lowest state found from 13 collinear starts. The list's distances and energies, per Mn, are from rougher runs with fewer k-points, on the structure relaxed from parallel spins. With the two compared states relaxed and with the full k-points, this state lies 7.6 meV per Mn below parallel spins. The list leaves out further states, from +0.8 up."]}}